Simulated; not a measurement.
{"property": "core-level binding energies and their shifts (XPS)", "surface": "Si₀.₅Ge₀.₅(100)-(2×1), with one H on each dimer atom", "species": "C2H2 (acetylene), after a reaction on the surface. 1 of its C is bonded to 1 Ge of the surface; 1 of its C is bonded to 1 Si of the surface. It has gone into one of the slab's bonds. Within the slab 1 Ge–Si bond opened.", "structure_from": "r²SCAN+rVV10 in our DFT code relaxed it, after a search with a learned potential. That search was for the whole adsorbate and met this product on the way, so other products may lie lower, and the barrier to it wasn't calculated. In that functional it lies at -1.93 eV from the clean slab and the free adsorbate.", "series": ["Core levels of the products of the adsorption of the C2 hydrocarbons on Si₀.₅Ge₀.₅(100)-(2×1), with one H on each dimer atom, changing the order of the C–C bond"], "slab": "The slab was cut from the bulk crystal, with 7 atomic layers and an H-capped back. The lowest 2 layers and their H are held. Here its cell has 28 Si, 28 Ge, 26 H and 2 C in all, on 1.22 nm², which makes 0.82 of the added species per nm². The alloy is one random arrangement, with each layer half Ge and every dimer Si–Ge, whereas Ge gathers at a real face.", "definition": "A binding energy is the energy that takes one electron out of that atom's core shell, with the other electrons relaxed and the nuclei held, as in the main line of an X-ray photoelectron spectrum (XPS). It counts from the clean face's vacuum level, with the substrate's own lines held where they are on the clean face, as spectra are aligned in practice. A measured spectrum counts from the sample's Fermi level, and so lies several eV lower, so it's the distances between the lines here, the substrate's included, that compare with one. A shift is this line less the other, so that a positive one is a higher binding energy. Its initial-state part is the change in the depth of the shell's Kohn–Sham level without a hole, and its final-state part is the rest, which is negative where the hole is better screened. Satellites, multiplets and vibrations are left out.", "method": "Plane-wave PAW DFT in VASP 6.6.1, in r²SCAN, HSE06 and PBEsol, all on that one structure, with a cutoff of 450 eV, real-space projectors, Gaussian smearing of 0.05 eV, a shifted 2×2 mesh, and the Coulomb kernel cut off across the vacuum. The PAW files are Si_GW, Ge_d, H and C. Each energy is the difference of two self-consistent total energies, with and without the hole (ΔSCF). The hole is spherical and has no spin, and the rest of the core is frozen. The runs have no spin. The electron leaves the slab. Our own classical correction turns the thin slab, with a hole in every cell, into a thick solid with one hole. It treats the hole as a charge in a layered dielectric (after Komsa and Pasquarello, Phys. Rev. Lett. 110, 095505, 2013), whose permittivity is the slab's own answer to a field in r²SCAN. With a hole the bands' fillings are held, with few or no empty bands, so VASP's warnings of too few bands and of their order are expected. The energy is minimised until a step gains under 3 meV, or for at most 16 steps (twice, if those still gain over 30), in PBEsol from the ground state's orbitals, and then in each other functional from the last one's. That aims at the state which grows out of the ground state, though where the hole pulls an empty level down, electrons can drift into it. Ge's 3d shell is in the valence, so a hole in its 3p shell stands in for one in 3d. HSE06 took one point of that mesh, plus r²SCAN's change from there to the whole mesh. Charges are Bader's, from critic2, and count the hole's own. They're only a rough guide to a shift, since a hole makes its atom's basin swell, and the border between two atoms of one element moves easily. So a species' gain of Bader electrons overstates what the hole draws from the slab, most of all where its atom is bonded to the surface. A bond here is a distance within about 0.4 Å of the sum of two covalent radii.", "scale": "The calculation gives only differences, so each functional is made to match one measured line of each element, which no shift depends on: C 1s at 290.84 eV in CH4 gas (as given by Wang and Chong, 2025); Si 2p3/2 at 107.1 eV in SiH4 gas (our estimate from the 107.3 eV that Ozaki et al., 2016 give for Si 2p, which we take for the doublet's centre); Ge 3d5/2 at 36.85 eV in GeH4 gas (our estimate from the unresolved doublet's 36.9 eV in Perry and Jolly, 1973, on a later calibration).", "known_errors": "Our lab check was on bare and ended faces of Si, Ge, diamond and SiC, small organic molecules on Si and Ge, and bare III–V faces. r²SCAN missed 31 measured shifts between two lines of one element in one sample by 0.12 eV on average, or 25% of their mean size (HSE06 by 0.12 eV and PBEsol by 0.14 eV), and by 0.6 at most, and had the right sign in 24 of the 25 of 0.2 eV or more. It missed 6 distances between lines of unlike elements by 0.17 eV on average, or 0.06% (HSE06 by 0.16 eV and PBEsol by 0.24 eV), and by 0.3 at most. In a change of those from one species or surface to another it missed by 0.23 eV, or 25% of the changes' mean size. That met our own marks. On the molecules by which we chose the PAW files, r²SCAN's shifts differed on average from those of all-electron PySCF, whose whole core relaxes, by 0.05 eV for C (1%; 10 molecules; 0.03 eV in the final-state part alone), 0.18 eV for Si (7%; 6 molecules; 0.11 eV in the final-state part alone) and 0.04 eV for Ge (1%; 5 molecules; 0.10 eV in the final-state part alone). In tests on a few insulators and semiconductors, a line moved by 0.03 eV on average and 0.16 at most with the holes twice as far apart, at the same coverage (21 holes, in PBEsol); by 0.03 eV on average and 0.10 at most with a thicker slab (9 holes, in PBEsol); by 0.01 eV on average and 0.08 at most with a finer k-mesh (15 holes, in PBEsol); by 0.03 eV on average and 0.13 at most with a cutoff of 600 eV and exact projectors (9 holes, in r²SCAN). Between our thin slabs of one compound, the distance of the substrate's own lines from each other varies by up to about 0.4 eV (0.7 in SrTiO₃). No shift of a surface species from a free molecule was checked against measurements, and such a one also has the error of the face's vacuum level. The lines are for this coverage, and include the field of the species in the other cells. In three PBEsol tests outside metals, a quarter of the coverage moved a line by 0.14 to 0.37 eV, or 14 to 27% of the species' change to the vacuum level. A line also depends on its structure: bonds 0.02 Å shorter moved one molecule's Hf 4f by 0.22 eV.", "substrate": {"about": "Its own lines are of a hole on one atom near the clean slab's middle, which is only 4 Å under its outermost atoms, moved by their initial-state shifts to the mean of that element's atoms there.", "binding_energy_eV": {"Si 2p3/2": {"r²SCAN": 103.95, "HSE06": 104.0, "PBEsol": 104.08}, "Ge 3d5/2": {"r²SCAN": 33.63, "HSE06": 33.68, "PBEsol": 33.69}}, "standard_deviation_of_those_atoms'_levels_in_r²SCAN_eV": {"Si": 0.18, "Ge": 0.12}, "electronic_permittivity_in_the_slab's_middle_in_r²SCAN": 12.2, "change_of_the_vacuum_level_from_the_clean_face's_in_r²SCAN_eV": -0.19}, "lines": [{"line": "C 1s", "atom": "C1", "which_is": "C in C2H2, bonded to H and C, and to Si of the surface", "atoms_like_it_with_itself": 1, "bond_lengths_ang": {"H": [1.09], "C": [1.34], "surface Si": [1.87]}, "height_over_the_clean_face's_outermost_heavy_atom_ang": 1.5, "doubt": "Its energy was slow to settle, probably as electrons drifted into a level that the hole pulls down. So every functional's value may include some or all of that transfer, and a measured line may be split, or lie higher. ", "binding_energy_eV": {"r²SCAN": 288.39, "HSE06": 288.45, "PBEsol": 288.46}, "shifts": [{"from": "free C2H2's C bonded to H and C", "eV": {"r²SCAN": -2.97, "HSE06": -2.95, "PBEsol": -3.0}, "initial-state_part_in_r²SCAN_eV": 0.34, "final-state_part_in_r²SCAN_eV": -3.31}], "in_r²SCAN": {"bader_charge_without_and_with_the_hole_e": [-0.74, -1.48], "species'_gain_of_bader_electrons_with_the_hole": 0.56, "correction_for_the_hole's_images_already_included_eV": 2.47}}, {"line": "C 1s", "atom": "C2", "which_is": "C in C2H2, bonded to H and C, and to Ge of the surface", "atoms_like_it_with_itself": 1, "bond_lengths_ang": {"H": [1.09], "C": [1.34], "surface Ge": [1.95]}, "height_over_the_clean_face's_outermost_heavy_atom_ang": 1.6, "doubt": "Its energy was slow to settle, probably as electrons drifted into a level that the hole pulls down. So every functional's value may include some or all of that transfer, and a measured line may be split, or lie higher. ", "binding_energy_eV": {"r²SCAN": 288.49, "HSE06": 288.55, "PBEsol": 288.57}, "shifts": [{"from": "free C2H2's C bonded to H and C", "eV": {"r²SCAN": -2.87, "HSE06": -2.85, "PBEsol": -2.9}, "initial-state_part_in_r²SCAN_eV": 0.6, "final-state_part_in_r²SCAN_eV": -3.47}], "in_r²SCAN": {"bader_charge_without_and_with_the_hole_e": [-0.38, -1.29], "species'_gain_of_bader_electrons_with_the_hole": 0.66, "correction_for_the_hole's_images_already_included_eV": 2.47}}, {"line": "Si 2p3/2", "atom": "Si3", "which_is": "surface Si bonded to H, Si and Ge, and to C of the species", "atoms_like_it_with_itself": 1, "bond_lengths_ang": {"H": [1.49], "Si": [2.36], "Ge": [2.4], "species C": [1.87]}, "height_over_the_clean_face's_outermost_heavy_atom_ang": 0.1, "binding_energy_eV": {"r²SCAN": 104.33, "HSE06": 104.37, "PBEsol": 104.36}, "shifts": [{"from": "the substrate's own line", "eV": {"r²SCAN": 0.37, "HSE06": 0.36, "PBEsol": 0.28}, "initial-state_part_in_r²SCAN_eV": -0.14, "final-state_part_in_r²SCAN_eV": 0.51}], "in_r²SCAN": {"bader_charge_without_and_with_the_hole_e": [1.44, 0.38], "correction_for_the_hole's_images_already_included_eV": 2.3}}, {"line": "Ge 3d5/2", "atom": "Ge4", "which_is": "surface Ge bonded to H and 2 Ge, and to C of the species", "atoms_like_it_with_itself": 1, "bond_lengths_ang": {"H": [1.54], "Ge": [2.43, 2.44], "species C": [1.95]}, "height_over_the_clean_face's_outermost_heavy_atom_ang": 0.1, "binding_energy_eV": {"r²SCAN": 34.04, "HSE06": 34.09, "PBEsol": 34.04}, "shifts": [{"from": "the substrate's own line", "eV": {"r²SCAN": 0.41, "HSE06": 0.4, "PBEsol": 0.36}, "initial-state_part_in_r²SCAN_eV": 0.05, "final-state_part_in_r²SCAN_eV": 0.36}], "in_r²SCAN": {"bader_charge_without_and_with_the_hole_e": [0.68, 0.47], "correction_for_the_hole's_images_already_included_eV": 2.31}}], "agreement_of_the_functionals": {"shifts_whose_sign_they_agree_on": 4, "shifts_whose_sign_they_disagree_on": 0, "their_mean_span": "0.06 eV, or 4% of the shifts' mean size"}, "clean_face's_top_atoms'_binding_energies_in_r²SCAN_eV": ["Ge bonded to H, 2 Ge and Si, 0.0 Å deep: 33.85", "Si bonded to H and 3 Ge, 0.0 Å deep: 104.17", "Ge bonded to H, 2 Si and Ge, 0.0 Å deep: 33.84", "Ge bonded to H and 3 Si, 0.0 Å deep: 33.86", "Si bonded to H, Si and 2 Ge, 0.1 Å deep: 104.14", "Si bonded to H, 2 Si and Ge, 0.1 Å deep: 104.13", "Ge bonded to Si and 3 Ge, 1.2 Å deep: 33.63", "Si bonded to Si and 3 Ge, 1.3 Å deep: 103.95"], "structure": {"about": "In Å, with z along the outward normal. The atoms with lines are numbered, and the rest of the species and the slab's nearest atoms follow.", "cell_ang": [[11.067, 0.0, 0.0], [0.0, 11.067, 0.0], [0.0, 0.0, 22.0]], "atoms": ["C1 0.00 0.00 0.00", "C2 0.94 -0.96 0.05", "Si3 -0.89 0.82 -1.43", "Ge4 1.82 -1.94 -1.39", "H -0.33 0.39 0.96", "H 1.30 -1.27 1.03", "H -1.83 1.79 -0.80", "H 2.80 -2.89 -0.66", "Si 0.50 2.12 -2.83", "Ge -2.26 -0.66 -2.73", "Ge 0.38 -3.35 -2.75", "Ge 3.19 -0.53 -2.83"]}, "run_times": ["the ground state of a slab in VASP, in PBEsol and then r²SCAN, with its answer to a field (84 atoms): 710 s on 16 vCPUs (Intel Xeon).", "the ground state of a slab in VASP, in PBEsol and then r²SCAN and then HSE06 (84 atoms): 924 s on 16 vCPUs (Intel Xeon).", "a core hole of a slab in VASP, in PBEsol and then r²SCAN, 4 runs (84 atoms): 343 to 521 s each on 16 vCPUs (AMD EPYC, Intel Xeon).", "a core hole of a slab in VASP, in PBEsol and then r²SCAN and then HSE06, 4 runs (84 atoms): 596 to 1,570 s each on 16 vCPUs (AMD EPYC, Intel Xeon)."]}